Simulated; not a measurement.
{"formula": "ZnGeAsP", "space_group": "Cc", "property": "refractive index and optical absorption", "method": {"name": "r²SCAN by independent particles, moved to HSE06's gap, without excitons, local fields, phonons or spin–orbit coupling", "program": "dft", "known_error": "In our tests on 54 crystals with direct gaps over 1.2 eV, it missed the refractive index measured below the gap by 3% on average, while Abbe numbers were about a quarter too high, and absorption near the edge was often only half the measured."}, "notes": ["The onsets share the error of HSE06's gap. In our tests on 150 semiconductors to which it gave 1 to 4 eV, HSE06 missed the measured gap by 0.3 eV on average, and was up to about 1 eV too narrow in ionic ones.", "The remaining notes are on the crystal's structure and ground state.", "The gap in r²SCAN is typically 20 to 30% too narrow, by our tests."], "caution": "Some of these results are doubtful; see the notes after them.", "values": {"refractive_index_at_long_wavelengths": 3.29, "electronic_permittivity": 10.8, "refractive_index_at_589_nm": 3.94, "refractive_index_at_589_nm_by_polarisation": {"nearly perpendicular to the bc plane": 3.89, "along b": 3.93, "at 5° from c": 4.01}, "birefringence_at_long_wavelengths": 0.038, "birefringence_at_589_nm": 0.12, "abbe_number": null, "onset_of_direct_absorption_at_1_per_μm_eV": 1.81, "onset_above_band_gap_eV": 0.2, "onset_of_direct_absorption_at_10_per_μm_eV": 2.47, "direct_absorption_at_589_nm_per_μm": 3.4, "efficiency_of_an_ideal_solar_cell_0.5_μm_thick_by_direct_absorption_percent": 23.7}, "structure": {"cell": {"a": 7.87, "b": 7.863, "c": 6.72, "beta": 125.5}, "sites": [["Zn", "4a", 0, 0.1345, 0], ["Ge", "4a", 0.0136, 0.3798, 0.5001], ["As", "4a", 0.1341, 0.1245, 0.7501], ["P", "4a", 0.1317, 0.3781, 0.2505]], "relaxed_in": "r²SCAN", "starting_structure": "a calculated one from the Open Quantum Materials Database"}, "ground_state": {"method": "r²SCAN", "program": "dft", "energy_above_hull_meV_per_atom": 3, "magnetic_order": "none"}, "notes_on_the_results": {"notes": ["Every transition is moved up by 0.47 eV, which makes the least direct gap 1.68 eV, as in HSE06. The band gap in HSE06 is 1.61 eV, and without phonons nothing is absorbed between the two.", "The transition across r²SCAN's least direct gap, at Γ, is allowed: its Kane energy 2|p|²/m is 4.89 eV, as a mean over polarisations. Another strong transition lies only 0.11 eV higher, and isn't counted.", "Some polarisation reaches 1 per μm at 1.73 eV, and at 1.84 eV all of them do, a spread of 0.11 eV. The first polarisation lies perpendicular to the ab plane and the last at 3° from a, 85° apart.", "Up to 9 eV, the mean ε₂, smoothed, has peaks of 13 at 2.9 eV and 17 at 4.7 eV.", "Light of 589 nm lies above the direct gap, so the index there is the real part of a complex one, which we haven't tested and which can change fast with the wavelength. The mean index rises by 0.8734 from 656 to 486 nm, for an Abbe number of 3.4, which doesn't count, since the crystal absorbs at or near those wavelengths.", "Sunlight (AM1.5G) offers 25.2 mA/cm² above the band gap of 1.61 eV, of which a film 500 nm thick on a mirror, with no reflection at its front, absorbs 19.7 by direct transitions. With only the radiative loss of a perfect absorber with that gap, a film's efficiency would be 23.7%."]}, "run_times": {"this_property": ["HSE06 single point with band energies (8 atoms, 100 k-points, bands at 3 k-points): 41 s on 16 vCPUs (AMD EPYC).", "r²SCAN single point with independent-particle optics, 2 runs (8 atoms, 100 k-points): 16 s (1 k-point for the optics, 12 empty bands) and 4.3 min (33 empty bands) on 4 vCPUs (AMD EPYC).", "Together these used 29 vCPU-minutes."]}}